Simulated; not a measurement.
{"formula": "Na2UF8", "space_group": "I4/mmm", "property": "electronic permittivity and Born charges", "method": {"name": "HSE06 perturbation theory, with the ions held, on the structure from r²SCAN", "program": "dft", "known_error": "In our tests of HSE06 on 19 crystals without moments, the electronic permittivity was typically 2% from the measured one, and at worst 35% too low, but no tested crystal had Pa or a heavier actinide."}, "notes": ["The indices and the reflectance, at normal incidence, hold well below the gap and above the vibrations, and the polarisability is by Clausius and Mossotti's relation. A single permittivity is a mean over directions, and the single index and the reflectance follow from the mean electronic permittivity. The principal indices are listed lowest first, and the birefringence is their spread.", "Tensors have x along a and y in the plane of a and b, and a Born tensor is that of the atom at its site's listed position, with a row for each direction of the field.", "The structure's stability wasn't tested in HSE06.", "The values leave out spin–orbit coupling.", "The remaining notes are on the crystal's structure and ground state.", "In our tests against measurement, r²SCAN bound uranium's fluorides and chlorides too strongly, by 0.06 to 0.24 eV per atom, and most at its highest valences.", "Where empty 5f levels set the gap, that in r²SCAN can be far narrower than a hybrid functional's, and we haven't tested it against measurement.", "With spin–orbit coupling a gap in r²SCAN is usually too narrow, so it needn't be nearer the real one than the gap without."], "structure": {"cell": {"a": 5.497, "c": 10.466}, "sites": [["Na", "4d", 0, 0.5, 0.25], ["U", "2a", 0, 0, 0], ["F", "16m", 0.2215, 0.2215, 0.1182]], "relaxed_in": "r²SCAN", "starting_structure": "a calculated one from the Materials Project"}, "values": {"electronic_permittivity": 2.2, "refractive_index": 1.48, "principal_refractive_indices": [1.475, 1.475, 1.498], "birefringence": 0.023, "reflectance_below_the_gap": 0.038, "electronic_polarisability_Å3_per_formula_unit": 10.8, "electronic_permittivity_tensor": [[2.18, 0, 0], [0, 2.18, 0], [0, 0, 2.24]], "born_charges_e": [{"site": "Na", "mean": 1.17, "tensor": [[1.07, 0, 0], [0, 1.07, 0], [0, 0, 1.38]]}, {"site": "U", "mean": 5.45, "tensor": [[5.43, 0, 0], [0, 5.43, 0], [0, 0, 5.49]]}, {"site": "F", "mean": -0.97, "tensor": [[-0.95, -0.37, -0.52], [-0.37, -0.95, -0.52], [-0.45, -0.45, -1.03]]}]}, "ground_state": {"method": "r²SCAN", "program": "dft", "energy_above_hull_meV_per_atom": 0, "magnetic_order": "none"}, "run_times": {"this_property": ["HSE06 single point (11 atoms, 16 k-points): 11 s on 16 vCPUs (Intel Xeon).", "HSE06 DFPT permittivity and Born charges with their ground state (11 atoms, 16 k-points): 80 s on 16 vCPUs (AMD EPYC).", "Together these used 24 vCPU-minutes."]}}